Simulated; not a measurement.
{"formula": "RbNpF6", "space_group": "R-3", "property": "Mössbauer parameters", "of": {"nucleus": "237Np"}, "method": {"name": "r²SCAN", "program": "dft", "known_error": "In our tests its isomer shifts missed 6 measured ones by 6 mm/s on average, of a range of 92."}, "notes": ["The parameters are for atoms at rest. They are calculated with harder PAW data than usual. Velocities are for the γ ray of 59.54 keV. They are calculated without the U, on the structure and in the magnetic order that r²SCAN+U gave. The coupling is eQVzz, for the ground level's tabulated quadrupole moment Q of +3886 mb (Stone, IAEA, INDC(NDS)-0833, 2021).", "The isomer shift is against NpAl₂, from the density at the nucleus by a straight line that is fitted to the measured shifts of 6 sites. So few sites, of which only one is in a metal, make the known error itself unsure. The one of Np(VI) was missed by 16 mm/s when it was left out of the fit. We haven't compared this nucleus's calculated couplings with measured ones.", "Spin–orbit coupling is left out, which can move the gradients at and beside Np. In our tests it moved some heavy elements' by next to nothing, and Bi's in Bi₂Se₃ by over half.", "The gradients are those of the magnetic state, whose order, uneven filling of the orbitals or slight distortion can give a site a gradient or an asymmetry that the structure's symmetry forbids.", "The remaining notes are on the crystal's structure and ground state.", "The ground state's moments on neptunium are the spins alone, without the orbital moments that spin–orbit coupling brings. The real moments on neptunium, and their order, may be quite different, or they may vanish.", "With spin–orbit coupling a gap in r²SCAN+U is usually too narrow, so it needn't be nearer the real one than the gap without.", "r²SCAN+U can choose the wrong magnetic order, or give one to a crystal that really has none."], "caution": "The crystal's structure or ground state is in some doubt; see the notes after the results.", "values": {"sites": {"Np": {"isomer_shift_mm_per_s": -39, "quadrupole_coupling_mm_per_s": null}}}, "structure": {"cell": {"a": 7.745, "c": 7.944}, "sites": [["Rb", "3a", 0, 0, 0], ["Np", "3b", 0, 0, 0.5], ["F", "18f", 0.051, 0.2343, 0.6572]], "relaxed_in": "r²SCAN+U (U = 1 eV on Np)", "starting_structure": "a calculated one from the Alexandria database"}, "ground_state": {"method": "r²SCAN+U", "program": "dft", "energy_above_hull_meV_per_atom": 0, "magnetic_order": "ferromagnetic", "kind_of_order_is_decided_in_this_method": false}, "notes_on_the_results": {"notes": ["At Np the calculation gives a quadrupole coupling eQVzz of −45.18 mm/s, from Vzz = −23.1 along c and η = 0.05, with Vzz in 10²¹ V/m².", "No quadrupole coupling is given as a value, since the f shell may be partly filled, and this calculation can't be relied on for which of its orbitals are filled.", "No hyperfine field is given, since at Np it usually comes mostly from the 5f electrons' orbital moment, which needs spin–orbit coupling.", "The remaining notes are on the crystal's structure and ground state.", "Learned potentials relaxed some other structures of this formula and put them higher, and DFT didn't calculate them, so one may still be lower.", "The magnetic order is undecided, since the lowest states are too close to rank with confidence.", "An order of the f orbitals strains the crystal by up to 2.6% and shifts atoms by up to 0.05 Å, which is averaged out in the structure that is given.", "The electrons with a U may settle in several states, and this is the lowest that a search found in this cell. An order of f orbitals can distort a crystal far more here than it really does."]}, "run_times": {"this_property": ["r²SCAN single point (8 atoms, 80 k-points, spin-polarised): 29 s on 4 vCPUs (Intel Xeon).", "r²SCAN single point (8 atoms, 320 k-points, spin-polarised): 27 s on 16 vCPUs (Intel Xeon).", "r²SCAN single point with electric field gradients (8 atoms, 320 k-points, spin-polarised, 800 eV cutoff): 35 s on 16 vCPUs (AMD EPYC).", "Together these used 18 vCPU-minutes."]}}